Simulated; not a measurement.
{"formula": "Sr6YRh(BO3)6", "space_group": "R-3", "property": "infrared spectrum", "method": {"name": "r²SCAN, from the harmonic vibrations at Γ and the Born charges", "program": "dft", "known_error": "In our tests of r²SCAN on 200 measured infrared and Raman lines of 41 crystals, half of the frequencies were within 1.6% and nine in ten within 7%, soft ones worst, but no intensity was compared with a measurement."}, "notes": ["By symmetry, the optical modes are 15Ag + 15Eg, seen in Raman spectra alone; and 16Au + 16Eu, seen in infrared spectra alone.", "Only a few kinds of bond are examined in naming a mode's motion, so it may also stretch others.", "The lines are at their harmonic, transverse frequencies. Stability away from Γ wasn't calculated. Intensities are areas, averaged over directions and for a mole of the formula as it's written. A relative one has the largest as 100, and is null where symmetry forbids the line. Brackets give the direction of the field that is absorbed. Only the main shares of the kinetic energy are given.", "The remaining notes are on the crystal's structure and ground state.", "In our tests on compounds of Rh, Ir, Pd, Pt or Au with oxygen or a halogen, the gap in r²SCAN was typically 30 to 50% narrower than HSE06's, which may itself be too wide."], "values": {"infrared_active_lines": 32, "strongest_line_cm-1": 1188, "its_intensity_km_per_mol": 8589, "total_intensity_km_per_mol": 24479, "highest_polar_longitudinal_frequency_cm-1": 1349, "lines": [{"frequency_cm-1": 98, "symmetry": "Ag", "relative_intensity": null, "raman_active": true, "kinetic_energy": "Sr 92%"}, {"frequency_cm-1": 99, "symmetry": "Eu (⊥ c)", "relative_intensity": 2, "raman_active": false, "kinetic_energy": "Sr 66%, Y 15%"}, {"frequency_cm-1": 101, "symmetry": "Eg", "relative_intensity": null, "raman_active": true, "kinetic_energy": "Sr 92%"}, {"frequency_cm-1": 102, "symmetry": "Au (∥ c)", "relative_intensity": 0, "raman_active": false, "kinetic_energy": "Sr 89%"}, {"frequency_cm-1": 108, "symmetry": "Ag", "relative_intensity": null, "raman_active": true, "kinetic_energy": "Sr 69%, O 30%"}, {"frequency_cm-1": 123, "symmetry": "Au (∥ c)", "relative_intensity": 2, "raman_active": false, "kinetic_energy": "Sr 39%, O 36%, Y 16%"}, {"frequency_cm-1": 125, "symmetry": "Eu (⊥ c)", "relative_intensity": 0, "raman_active": false, "kinetic_energy": "Sr 71%"}, {"frequency_cm-1": 133, "symmetry": "Eg", "relative_intensity": null, "raman_active": true, "kinetic_energy": "Sr 93%"}, {"frequency_cm-1": 143, "symmetry": "Ag", "relative_intensity": null, "raman_active": true, "kinetic_energy": "Sr 49%, O 45%"}, {"frequency_cm-1": 145, "symmetry": "Eu (⊥ c)", "relative_intensity": 5, "raman_active": false, "kinetic_energy": "O 27%, Sr 26%, Rh 25%"}, {"frequency_cm-1": 155, "symmetry": "Ag", "relative_intensity": null, "raman_active": true, "kinetic_energy": "Sr 65%, O 32%"}, {"frequency_cm-1": 159, "symmetry": "Au (∥ c)", "relative_intensity": 0, "raman_active": false, "kinetic_energy": "O 43%, Y 41%"}, {"frequency_cm-1": 163, "symmetry": "Au (∥ c)", "relative_intensity": 1, "raman_active": false, "kinetic_energy": "Sr 74%"}, {"frequency_cm-1": 170, "symmetry": "Eg", "relative_intensity": null, "raman_active": true, "kinetic_energy": "Sr 83%"}, {"frequency_cm-1": 181, "symmetry": "Eu (⊥ c)", "relative_intensity": 2, "raman_active": false, "kinetic_energy": "O 45%, Sr 22%, Y 22%"}, {"frequency_cm-1": 195, "symmetry": "Eg", "relative_intensity": null, "raman_active": true, "kinetic_energy": "O 81%"}, {"frequency_cm-1": 197, "symmetry": "Eu (⊥ c)", "relative_intensity": 19, "raman_active": false, "kinetic_energy": "Sr 51%, O 41%"}, {"frequency_cm-1": 209, "symmetry": "Ag", "relative_intensity": null, "raman_active": true, "kinetic_energy": "O 83%"}, {"frequency_cm-1": 210, "symmetry": "Au (∥ c)", "relative_intensity": 2, "raman_active": false, "kinetic_energy": "O 38%, Sr 30%, Rh 22%"}, {"frequency_cm-1": 220, "symmetry": "Eg", "relative_intensity": null, "raman_active": true, "kinetic_energy": "O 80%"}, {"frequency_cm-1": 224, "symmetry": "Eu (⊥ c)", "relative_intensity": 0, "raman_active": false, "kinetic_energy": "O 82%"}, {"frequency_cm-1": 237, "symmetry": "Au (∥ c)", "relative_intensity": 1, "raman_active": false, "kinetic_energy": "O 85%"}, {"frequency_cm-1": 237, "symmetry": "Ag", "relative_intensity": null, "raman_active": true, "kinetic_energy": "O 85%"}, {"frequency_cm-1": 244, "symmetry": "Eg", "relative_intensity": null, "raman_active": true, "kinetic_energy": "O 87%"}, {"frequency_cm-1": 253, "symmetry": "Eu (⊥ c)", "relative_intensity": 4, "raman_active": false, "kinetic_energy": "O 85%"}, {"frequency_cm-1": 271, "symmetry": "Ag", "relative_intensity": null, "raman_active": true, "kinetic_energy": "O 81%", "motion": "shifts BO₃ groups"}, {"frequency_cm-1": 276, "symmetry": "Eg", "relative_intensity": null, "raman_active": true, "kinetic_energy": "O 86%", "motion": "shifts BO₃ groups"}, {"frequency_cm-1": 289, "symmetry": "Eu (⊥ c)", "relative_intensity": 3, "raman_active": false, "kinetic_energy": "O 80%", "motion": "shifts BO₃ groups"}, {"frequency_cm-1": 297, "symmetry": "Au (∥ c)", "relative_intensity": 11, "raman_active": false, "kinetic_energy": "O 67%"}, {"frequency_cm-1": 304, "symmetry": "Au (∥ c)", "relative_intensity": 2, "raman_active": false, "kinetic_energy": "O 80%"}, {"frequency_cm-1": 327, "symmetry": "Eg", "relative_intensity": null, "raman_active": true, "kinetic_energy": "O 86%", "motion": "shifts BO₃ groups"}, {"frequency_cm-1": 328, "symmetry": "Au (∥ c)", "relative_intensity": 3, "raman_active": false, "kinetic_energy": "O 69%, Rh 16%"}, {"frequency_cm-1": 333, "symmetry": "Eu (⊥ c)", "relative_intensity": 6, "raman_active": false, "kinetic_energy": "O 79%, Y 15%", "motion": "turns BO₃ groups"}, {"frequency_cm-1": 343, "symmetry": "Ag", "relative_intensity": null, "raman_active": true, "kinetic_energy": "O 88%"}, {"frequency_cm-1": 346, "symmetry": "Eg", "relative_intensity": null, "raman_active": true, "kinetic_energy": "O 94%", "motion": "turns BO₃ groups"}, {"frequency_cm-1": 368, "symmetry": "Au (∥ c)", "relative_intensity": 5, "raman_active": false, "kinetic_energy": "O 86%", "motion": "turns BO₃ groups"}, {"frequency_cm-1": 392, "symmetry": "Eu (⊥ c)", "relative_intensity": 5, "raman_active": false, "kinetic_energy": "O 60%, Rh 32%"}, {"frequency_cm-1": 426, "symmetry": "Ag", "relative_intensity": null, "raman_active": true, "kinetic_energy": "O 89%", "motion": "turns BO₃ groups"}, {"frequency_cm-1": 584, "symmetry": "Eg", "relative_intensity": null, "raman_active": true, "kinetic_energy": "O 91%", "motion": "bends BO₃ groups"}, {"frequency_cm-1": 592, "symmetry": "Ag", "relative_intensity": null, "raman_active": true, "kinetic_energy": "O 92%", "motion": "bends BO₃ groups"}, {"frequency_cm-1": 593, "symmetry": "Au (∥ c)", "relative_intensity": 0, "raman_active": false, "kinetic_energy": "O 91%", "motion": "bends BO₃ groups"}, {"frequency_cm-1": 593, "symmetry": "Eu (⊥ c)", "relative_intensity": 0, "raman_active": false, "kinetic_energy": "O 91%", "motion": "bends BO₃ groups"}, {"frequency_cm-1": 609, "symmetry": "Ag", "relative_intensity": null, "raman_active": true, "kinetic_energy": "O 87%", "motion": "bends BO₃ groups"}, {"frequency_cm-1": 612, "symmetry": "Au (∥ c)", "relative_intensity": 0, "raman_active": false, "kinetic_energy": "O 88%", "motion": "bends BO₃ groups"}, {"frequency_cm-1": 616, "symmetry": "Eg", "relative_intensity": null, "raman_active": true, "kinetic_energy": "O 89%", "motion": "bends BO₃ groups"}, {"frequency_cm-1": 630, "symmetry": "Eu (⊥ c)", "relative_intensity": 1, "raman_active": false, "kinetic_energy": "O 89%", "motion": "bends BO₃ groups"}, {"frequency_cm-1": 742, "symmetry": "Eu (⊥ c)", "relative_intensity": 13, "raman_active": false, "kinetic_energy": "B 78%, O 21%", "motion": "bends BO₃ groups"}, {"frequency_cm-1": 747, "symmetry": "Au (∥ c)", "relative_intensity": 1, "raman_active": false, "kinetic_energy": "B 77%, O 22%", "motion": "bends BO₃ groups"}, {"frequency_cm-1": 756, "symmetry": "Eg", "relative_intensity": null, "raman_active": true, "kinetic_energy": "B 77%, O 23%", "motion": "bends BO₃ groups"}, {"frequency_cm-1": 762, "symmetry": "Ag", "relative_intensity": null, "raman_active": true, "kinetic_energy": "B 75%, O 25%", "motion": "bends BO₃ groups"}, {"frequency_cm-1": 930, "symmetry": "Au (∥ c)", "relative_intensity": 0, "raman_active": false, "kinetic_energy": "O 98%", "motion": "stretches B–O symmetrically"}, {"frequency_cm-1": 933, "symmetry": "Eu (⊥ c)", "relative_intensity": 0, "raman_active": false, "kinetic_energy": "O 99%", "motion": "stretches B–O symmetrically"}, {"frequency_cm-1": 933, "symmetry": "Eg", "relative_intensity": null, "raman_active": true, "kinetic_energy": "O 99%", "motion": "stretches B–O symmetrically"}, {"frequency_cm-1": 936, "symmetry": "Ag", "relative_intensity": null, "raman_active": true, "kinetic_energy": "O 99%", "motion": "stretches B–O symmetrically"}, {"frequency_cm-1": 1188, "symmetry": "Au (∥ c)", "relative_intensity": 100, "raman_active": false, "kinetic_energy": "B 76%, O 24%", "motion": "stretches B–O antisymmetrically"}, {"frequency_cm-1": 1213, "symmetry": "Eu (⊥ c)", "relative_intensity": 16, "raman_active": false, "kinetic_energy": "B 74%, O 26%", "motion": "stretches B–O antisymmetrically"}, {"frequency_cm-1": 1214, "symmetry": "Eg", "relative_intensity": null, "raman_active": true, "kinetic_energy": "B 73%, O 27%", "motion": "stretches B–O antisymmetrically"}, {"frequency_cm-1": 1293, "symmetry": "Eu (⊥ c)", "relative_intensity": 75, "raman_active": false, "kinetic_energy": "B 73%, O 27%", "motion": "stretches B–O antisymmetrically"}, {"frequency_cm-1": 1297, "symmetry": "Ag", "relative_intensity": null, "raman_active": true, "kinetic_energy": "B 70%, O 30%", "motion": "stretches B–O antisymmetrically"}, {"frequency_cm-1": 1302, "symmetry": "Eg", "relative_intensity": null, "raman_active": true, "kinetic_energy": "B 73%, O 27%", "motion": "stretches B–O antisymmetrically"}, {"frequency_cm-1": 1308, "symmetry": "Ag", "relative_intensity": null, "raman_active": true, "kinetic_energy": "B 73%, O 27%", "motion": "stretches B–O antisymmetrically"}, {"frequency_cm-1": 1317, "symmetry": "Au (∥ c)", "relative_intensity": 0, "raman_active": false, "kinetic_energy": "B 73%, O 27%", "motion": "stretches B–O antisymmetrically"}]}, "structure": {"cell": {"a": 12.231, "c": 9.116}, "sites": [["Sr", "18f", 0.0427, 0.4708, 0.3034], ["Y", "3a", 0, 0, 0], ["Rh", "3b", 0, 0, 0.5], ["B", "18f", 0.0562, 0.1928, 0.2408], ["O", "18f", 0.0071, 0.2631, 0.1873], ["O", "18f", 0.0322, 0.8726, 0.1534], ["O", "18f", 0.0419, 0.1631, 0.3895]], "relaxed_in": "r²SCAN", "starting_structure": "a calculated one from the Materials Cloud three-dimensional crystals database, as copied in the data set Massive Atomic Diversity"}, "ground_state": {"method": "r²SCAN", "program": "dft", "energy_above_hull_meV_per_atom": 0, "magnetic_order": "none"}, "notes_on_the_results": {"notes": ["The Born charges, as means over directions and each element's atoms, are 2.54 for Sr, 3.75 for Y, 2.33 for Rh, 2.12 for B and −1.89 for O. A line's dipole needn't follow from the mean Born charges, since their principal values run from 0.64 to 3.20 for B and from −2.95 to −1.11 for O."]}, "run_times": {"this_property": ["r²SCAN DFPT Γ-point phonons, permittivity and Born charges with their ground state (32 atoms, 54 k-points, further k-points of its own for the field's response): 95 s on 16 vCPUs (AMD EPYC)."]}}